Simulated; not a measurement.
{"formula": "Zr4Nb2Au3C3", "space_group": "C2/c", "property": "plasma frequency and Fermi velocity", "method": {"name": "r²SCAN", "program": "The DFT code and BoltzTraP2 26.3.1", "known_error": "In our tests on 28 metals, its plasma frequencies missed the measured ones by 13% in the median and were mostly too high, most of all in the magnets Fe and FeSn, at 1.7 and 2.6 times the measured."}, "notes": ["BoltzTraP2 interpolated the bands from 2913 irreducible k-points. The sums over the Fermi surface are at 300 K, without spin–orbit coupling. The plasma frequency is Drude's, unscreened. All electrons are taken to have one mean free path λ, which isn't calculated. Correlations that make electrons heavier are left out."], "structure": {"cell": {"a": 9.858, "b": 5.694, "c": 14.317, "beta": 103.31}, "sites": [["Zr", "8f", 0.1155, 0.0783, 0.0962], ["Zr", "8f", 0.2154, 0.0862, 0.4038], ["Nb", "8f", 0.06, 0.4138, 0.9224], ["Au", "4e", 0, 0.8793, 0.25], ["Au", "8f", 0.1479, 0.4348, 0.2488], ["C", "4c", 0.25, 0.25, 0], ["C", "8f", 0.0819, 0.2544, 0.5]], "relaxed_in": "r²SCAN", "starting_structure": "a calculated one from the Open Quantum Materials Database"}, "values": {"plasma_frequency_eV": 2.86, "rms_fermi_velocity_1e5_m_per_s": 2.94, "resistivity_times_mean_free_path_1e-16_ohm_m2": 19.9, "lowest_plasma_frequency_eV": 1.65, "highest_plasma_frequency_eV": 3.42, "resistivity_times_mean_free_path_along_best_axis_1e-16_ohm_m2": 14.7, "resistivity_times_mean_free_path_along_worst_axis_1e-16_ohm_m2": 44.1}, "ground_state": {"method": "r²SCAN", "program": "dft", "energy_above_hull_meV_per_atom": 62, "magnetic_order": "none"}, "notes_on_the_results": {"notes": ["The plasma frequency is 3.42 eV along a, 3.19 along b and 1.65 normal to the ab plane, with a root mean square of 2.86. On their own k-mesh, these sums have 0.59 states per eV and atom at the Fermi level.", "The resistivity times λ is 14.7 × 10⁻¹⁶ Ω m² along a, 16.6 along b and 44.1 normal to the ab plane, with a harmonic mean of 19.9."]}, "run_times": {"this_property": ["r²SCAN single point with band energies, 13 runs (24 atoms, 120 k-points): from 26 s (bands at 57 k-points) to 6.2 min (bands at 728 k-points) on 16 vCPUs (Intel Xeon), summing to 34 min.", "BoltzTraP2, band interpolation and Boltzmann transport, 5 runs (24 atoms): from 3 s (11 bands, 418 irreducible k-points) to 43 s (11 bands, 2,913 irreducible k-points) on 4 vCPUs (AMD EPYC), summing to 61 s.", "Together these used 9.2 vCPU-hours."]}}